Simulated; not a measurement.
{"formula": "SrCaCoO4", "space_group": "P-1", "property": "electric field gradients and quadrupole couplings", "method": {"name": "r²SCAN+U (U = 2.3 eV on Co)", "program": "dft", "known_error": "In our tests on 74 crystals, none a known magnet or with a U, 83 quadrupole couplings lay typically 10% from the measured ones, but small ones can be far off, and in four salts with nearly degenerate d orbitals Fe's Mössbauer splittings were mostly 1.6 to 3 times too large."}, "notes": ["The gradients are for atoms at rest. Vzz is the tensor's principal value of largest size. A coupling is the size of eQVzz/h, for the isotope's tabulated quadrupole moment Q (Stone, IAEA, INDC(NDS)-0833, 2021). A site's number counts its element's sites in the structure's order.", "The gradients are those of the magnetic state, whose order, uneven filling of the orbitals or slight distortion can give a site a gradient or an asymmetry that the structure's symmetry forbids. Where it makes a site's atoms differ, the largest is given. An NQR line leaves out the hyperfine field of that order, which would split it.", "The remaining notes are on the crystal's structure and ground state.", "In our tests on oxides, the gap in r²SCAN with a U missed measured ones by 0.5 eV on average, and was about as often too wide as too narrow.", "r²SCAN+U can choose the wrong magnetic order, or give one to a crystal that really has none."], "structure": {"cell": {"a": 5.62, "b": 5.678, "c": 6.803, "alpha": 91, "beta": 108.06, "gamma": 93.58}, "sites": [["Sr", "2i", 0.2287, 0.24, 0.4358], ["Ca", "2i", 0.3047, 0.228, 0.9599], ["Co", "2i", 0.244, 0.7473, 0.1842], ["O", "2i", 0.0456, 0.7659, 0.3431], ["O", "2i", 0.0586, 0.7653, 0.9241], ["O", "2i", 0.4549, 0.5137, 0.2317], ["O", "2i", 0.4764, 0.9944, 0.241]], "relaxed_in": "r²SCAN+U (U = 2.3 eV on Co)", "starting_structure": "a calculated one from the Alexandria database"}, "values": {"sites": {"Sr": {"Vzz_1e21_V_per_m2": -6.65, "asymmetry": 0.73, "isotope": "87Sr", "quadrupole_coupling_size_MHz": 49.1, "highest_NQR_line_MHz": 7.82}, "Ca": {"Vzz_1e21_V_per_m2": -2.94, "asymmetry": 0.56, "isotope": "43Ca", "quadrupole_coupling_size_MHz": 2.9, "highest_NQR_line_MHz": 0.601}, "Co": {"Vzz_1e21_V_per_m2": 4.57, "asymmetry": 0.47, "Vzz_axis": "at 86° to its shortest bond (to O)", "isotope": "59Co", "quadrupole_coupling_size_MHz": 46.4, "highest_NQR_line_MHz": 9.73}, "O1": {"Vzz_1e21_V_per_m2": 2.8, "asymmetry": 0.69, "isotope": "17O", "quadrupole_coupling_size_MHz": 1.73, "highest_NQR_line_MHz": 0.483}, "O2": {"Vzz_1e21_V_per_m2": 2.32, "asymmetry": 0.53, "isotope": "17O", "quadrupole_coupling_size_MHz": 1.44, "highest_NQR_line_MHz": 0.411}, "O3": {"Vzz_1e21_V_per_m2": 3.67, "asymmetry": 0.41, "isotope": "17O", "quadrupole_coupling_size_MHz": 2.27, "highest_NQR_line_MHz": 0.661}, "O4": {"Vzz_1e21_V_per_m2": 4.05, "asymmetry": 0.31, "isotope": "17O", "quadrupole_coupling_size_MHz": 2.51, "highest_NQR_line_MHz": 0.739}}}, "ground_state": {"method": "r²SCAN+U", "program": "dft", "energy_above_hull_meV_per_atom": 92, "magnetic_order": "antiferromagnetic"}, "notes_on_the_results": {"notes": ["By Löwdin's projections, Co's d orbitals hold 6.90 electrons, and dxy + dx²−y² − (dxz + dyz)/2 − dz² is +0.02, with z along the axis of Vzz. These counts move charge from anions to cations, so they compare only between sites with like neighbours, and to about 0.03 electron. A positive imbalance makes Vzz more positive, but uneven p orbitals, which aren't counted, often outweigh it.", "The remaining notes are on the crystal's structure and ground state.", "The crystal's relaxation began in space group P2_1/m with 14 atoms in the primitive cell, and didn't keep that symmetry."]}, "run_times": {"this_property": ["r²SCAN+U single point with electric field gradients (28 atoms, 96 k-points, spin-polarised): 57 s on 16 vCPUs (AMD EPYC).", "r²SCAN+U single point (28 atoms, 96 k-points, spin-polarised): 70 s on 16 vCPUs (AMD EPYC).", "Together these used 34 vCPU-minutes."]}}